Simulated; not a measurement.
{"series": "The ions of LaCl₃₋ₙ(NCO)ₙ, in the gas", "what_changes": "the number of Cl ligands that NCO replaces, n", "about": "These values are gathered from the members' own records, and the series may have further members that aren't given here. A pair of members is compared in the methods that have both. The methods disagree on it if two put it in opposite orders, each by more than any stated margin, and it's otherwise too close to tell if one is within that margin. Signs are counted likewise. A percentage is null where the mean size is within the margin. Agreement between methods doesn't show that they're right.", "quantities": [{"quantity": "the vertical ionisation energy, in eV", "methods_and_checks": ["Single points in PySCF, in a triple-zeta basis with diffuse functions (quadruple zeta for CCSD(T)), on ωB97X-D3(BJ) structures, with a shared spin–orbit shift and, unless the value is vertical, zero-point energy. A member may never have been made. The check that follows covers only the members that are marked as within it. On 24 measured vertical ionisation energies of transition metals' compounds (d⁰ and d¹⁰ halides and oxides, metallocenes and two carbonyls), ωB97M-V is off by a mean of 0.22 eV (2.3%), which passes the limit of 5% that was set beforehand, as do its trends."], "members": [{"member": "LaCl3", "note": "It's within the check.", "ωB97M-V": 11.3, "PBE0-D3(BJ)": 10.7, "r²SCAN-D4": 10.38, "B2GP-PLYP-D3(BJ)": 11.04, "CCSD(T)": 11.32}, {"member": "LaCl2(NCO)", "ωB97M-V": 10.62, "PBE0-D3(BJ)": 10.27, "r²SCAN-D4": 9.93, "B2GP-PLYP-D3(BJ)": 10.73, "CCSD(T)": 10.66}, {"member": "La(NCO)3", "ωB97M-V": 10.61, "PBE0-D3(BJ)": 9.92, "r²SCAN-D4": 9.45, "B2GP-PLYP-D3(BJ)": 10.72, "CCSD(T)": 10.63}], "agreement": {"margin": 0.05, "all methods": {"on_each_member's_sign": {"agree": 3, "disagree": 0}, "on_each_pair's_order": {"agree": 2, "disagree": 0, "too_close_to_tell": 1}}, "PBE0-D3(BJ) against ωB97M-V": {"on_each_member's_sign": {"agree": 3, "disagree": 0}, "on_each_pair's_order": {"agree": 2, "disagree": 0, "too_close_to_tell": 1}, "mean_difference": -0.547, "mean_absolute_difference_as_percent_of_the_mean_size": 5.0, "mean_absolute_difference_in_changes_between_members_as_percent_of_their_mean_size": 49.3}, "r²SCAN-D4 against ωB97M-V": {"on_each_member's_sign": {"agree": 3, "disagree": 0}, "on_each_pair's_order": {"agree": 2, "disagree": 0, "too_close_to_tell": 1}, "mean_difference": -0.923, "mean_absolute_difference_as_percent_of_the_mean_size": 8.5, "mean_absolute_difference_in_changes_between_members_as_percent_of_their_mean_size": 68.1}, "B2GP-PLYP-D3(BJ) against ωB97M-V": {"on_each_member's_sign": {"agree": 3, "disagree": 0}, "on_each_pair's_order": {"agree": 2, "disagree": 0, "too_close_to_tell": 1}, "mean_difference": -0.0133, "mean_absolute_difference_as_percent_of_the_mean_size": 1.5, "mean_absolute_difference_in_changes_between_members_as_percent_of_their_mean_size": 53.6}, "CCSD(T) against ωB97M-V": {"on_each_member's_sign": {"agree": 3, "disagree": 0}, "on_each_pair's_order": {"agree": 2, "disagree": 0, "too_close_to_tell": 1}, "mean_difference": 0.0267, "mean_absolute_difference_as_percent_of_the_mean_size": 0.2, "mean_absolute_difference_in_changes_between_members_as_percent_of_their_mean_size": 2.9}}}, {"quantity": "the adiabatic ionisation energy, in eV", "methods_and_checks": ["Single points in PySCF, in a triple-zeta basis with diffuse functions (quadruple zeta for CCSD(T)), on ωB97X-D3(BJ) structures, with a shared spin–orbit shift and, unless the value is vertical, zero-point energy. A member may never have been made. Each ion has the lowest form that any start reached. Other isomers weren't searched for, and may lie lower. The check that follows covers only the members that are marked as within it. On 23 measured adiabatic ionisation energies of transition metals' compounds (small oxides, carbonyls, Cp compounds and three monofluorides), ωB97M-V is off by a mean of 0.22 eV (2.9%), which passes the limit of 5% that was set beforehand, as do its trends."], "members": [{"member": "LaCl3", "ωB97M-V": 10.12, "PBE0-D3(BJ)": 9.94, "r²SCAN-D4": 9.87, "B2GP-PLYP-D3(BJ)": 10.11, "CCSD(T)": 10.2}, {"member": "LaCl2(NCO)", "ωB97M-V": 9.9, "PBE0-D3(BJ)": 9.73, "r²SCAN-D4": 9.57, "B2GP-PLYP-D3(BJ)": 9.97, "CCSD(T)": 9.98}, {"member": "La(NCO)3", "ωB97M-V": 9.7, "PBE0-D3(BJ)": 9.49, "r²SCAN-D4": 9.27, "B2GP-PLYP-D3(BJ)": 9.71, "CCSD(T)": 9.77}], "agreement": {"margin": 0.05, "all methods": {"on_each_member's_sign": {"agree": 3, "disagree": 0}, "on_each_pair's_order": {"agree": 3, "disagree": 0}}, "PBE0-D3(BJ) against ωB97M-V": {"on_each_member's_sign": {"agree": 3, "disagree": 0}, "on_each_pair's_order": {"agree": 3, "disagree": 0}, "mean_difference": -0.187, "mean_absolute_difference_as_percent_of_the_mean_size": 1.9, "mean_absolute_difference_in_changes_between_members_as_percent_of_their_mean_size": 9.5}, "r²SCAN-D4 against ωB97M-V": {"on_each_member's_sign": {"agree": 3, "disagree": 0}, "on_each_pair's_order": {"agree": 3, "disagree": 0}, "mean_difference": -0.337, "mean_absolute_difference_as_percent_of_the_mean_size": 3.4, "mean_absolute_difference_in_changes_between_members_as_percent_of_their_mean_size": 42.9}, "B2GP-PLYP-D3(BJ) against ωB97M-V": {"on_each_member's_sign": {"agree": 3, "disagree": 0}, "on_each_pair's_order": {"agree": 3, "disagree": 0}, "mean_difference": 0.0233, "mean_absolute_difference_as_percent_of_the_mean_size": 0.3, "mean_absolute_difference_in_changes_between_members_as_percent_of_their_mean_size": 19.0}, "CCSD(T) against ωB97M-V": {"on_each_member's_sign": {"agree": 3, "disagree": 0}, "on_each_pair's_order": {"agree": 3, "disagree": 0}, "mean_difference": 0.0767, "mean_absolute_difference_as_percent_of_the_mean_size": 0.8, "mean_absolute_difference_in_changes_between_members_as_percent_of_their_mean_size": 2.4}}}, {"quantity": "the adiabatic electron affinity, in eV", "methods_and_checks": ["Single points in PySCF, in a triple-zeta basis with diffuse functions (quadruple zeta for CCSD(T)), on ωB97X-D3(BJ) structures, with a shared spin–orbit shift and, unless the value is vertical, zero-point energy. A member may never have been made. Each ion has the lowest form that any start reached. Other isomers weren't searched for, and may lie lower. The check that follows covers only the members that are marked as within it. On 36 measured adiabatic electron affinities of transition metals' compounds (mostly oxides and carbonyls, with only two halides), ωB97M-V is off by a mean of 0.20 eV (9.8%), which passes the limit of 12% that was set beforehand, as do its trends."], "members": [{"member": "LaCl3", "ωB97M-V": 1.35, "PBE0-D3(BJ)": 1.46, "r²SCAN-D4": 1.49, "B2GP-PLYP-D3(BJ)": 1.47, "CCSD(T)": 1.49}, {"member": "LaCl2(NCO)", "ωB97M-V": 1.41, "PBE0-D3(BJ)": 1.51, "r²SCAN-D4": 1.53, "B2GP-PLYP-D3(BJ)": 1.52, "CCSD(T)": 1.56}, {"member": "La(NCO)3", "ωB97M-V": 1.51, "PBE0-D3(BJ)": 1.61, "r²SCAN-D4": 1.61, "B2GP-PLYP-D3(BJ)": 1.64, "CCSD(T)": 1.69}], "agreement": {"margin": 0.05, "all methods": {"on_each_member's_sign": {"agree": 3, "disagree": 0}, "on_each_pair's_order": {"agree": 2, "disagree": 0, "too_close_to_tell": 1}}, "PBE0-D3(BJ) against ωB97M-V": {"on_each_member's_sign": {"agree": 3, "disagree": 0}, "on_each_pair's_order": {"agree": 2, "disagree": 0, "too_close_to_tell": 1}, "mean_difference": 0.103, "mean_absolute_difference_as_percent_of_the_mean_size": 7.3, "mean_absolute_difference_in_changes_between_members_as_percent_of_their_mean_size": 6.2}, "r²SCAN-D4 against ωB97M-V": {"on_each_member's_sign": {"agree": 3, "disagree": 0}, "on_each_pair's_order": {"agree": 2, "disagree": 0, "too_close_to_tell": 1}, "mean_difference": 0.12, "mean_absolute_difference_as_percent_of_the_mean_size": 8.4, "mean_absolute_difference_in_changes_between_members_as_percent_of_their_mean_size": 25.0}, "B2GP-PLYP-D3(BJ) against ωB97M-V": {"on_each_member's_sign": {"agree": 3, "disagree": 0}, "on_each_pair's_order": {"agree": 2, "disagree": 0, "too_close_to_tell": 1}, "mean_difference": 0.12, "mean_absolute_difference_as_percent_of_the_mean_size": 8.4, "mean_absolute_difference_in_changes_between_members_as_percent_of_their_mean_size": 12.5}, "CCSD(T) against ωB97M-V": {"on_each_member's_sign": {"agree": 3, "disagree": 0}, "on_each_pair's_order": {"agree": 3, "disagree": 0}, "mean_difference": 0.157, "mean_absolute_difference_as_percent_of_the_mean_size": 11.0, "mean_absolute_difference_in_changes_between_members_as_percent_of_their_mean_size": 25.0}}}, {"quantity": "the peak of the total cross section for ionisation by electrons, in Å²", "methods_and_checks": ["The binary-encounter-Bethe (BEB) model, on PySCF's Hartree–Fock orbitals with its threshold moved to DFT's ionisation energy, or on G₀W₀'s levels from ωB97X-D3(BJ). Both have core potentials beyond Ne. On 1 measured peak cross section of a transition metal's compound, BEB on Hartree–Fock's levels is off by 0.30 Å² (2.0%), but that is too few to judge."], "members": [{"member": "LaCl3", "BEB on Hartree–Fock's levels": 14.4, "BEB on G₀W₀'s levels": 15.9}, {"member": "LaCl2(NCO)", "BEB on Hartree–Fock's levels": 14.8, "BEB on G₀W₀'s levels": 16.9}, {"member": "La(NCO)3", "BEB on Hartree–Fock's levels": 16.6, "BEB on G₀W₀'s levels": 19.2}], "agreement": {"BEB on G₀W₀'s levels against BEB on Hartree–Fock's levels": {"on_each_member's_sign": {"agree": 3, "disagree": 0}, "on_each_pair's_order": {"agree": 3, "disagree": 0}, "mean_difference": 2.07, "mean_absolute_difference_as_percent_of_the_mean_size": 13.5, "mean_absolute_difference_in_changes_between_members_as_percent_of_their_mean_size": 50.0}}}, {"quantity": "the mean static electronic polarisability, in Å³", "methods_and_checks": ["ωB97M-V without its VV10 term, in PySCF, with all electrons in x2c-TZVPPall and diffuse functions. The polarisability is the electronic part alone, from the dipole in small static fields. The check that follows covers only the members that are marked as within it. On 16 measured polarisabilities (of hydrides, halides, three metallocenes and OsO4), ωB97M-V is off by a mean of 0.31 Å³ (3.6%), which passes the limit of 6% that was set beforehand, as do its trends."], "members": [{"member": "LaCl3", "ωB97M-V": 12.9}, {"member": "LaCl2(NCO)", "ωB97M-V": 14.1}, {"member": "La(NCO)3", "ωB97M-V": 16.5}]}]}